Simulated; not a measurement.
{"material": "Hf₂Ni on Si(111)", "family": "metallic compounds on silicon and germanium", "design": {"semiconductor": "Si", "face": "(111)", "contact": "Hf2Ni"}, "name": "Hf₂Ni on Si(111)", "semiconductor": "Si", "semiconductor_face": "(111)", "contact": "Hf2Ni", "contact_structure": "relaxed from COD 1524523", "contact_space_group": "I4/mcm", "spin": "none, so any magnetic order is left out", "terminating_element": null, "segregated_element": null, "method": "Periodic cells of alternating semiconductor and contact, each with two interfaces and its own orientation of the contact, which takes the strain. The learned potential PET-MAD chose each cell's endings and arrangement. Our DFT code then relaxed all but the semiconductor's middle in r²SCAN (PAW, 480 eV). A barrier joins r²SCAN's Fermi level to the bulk's HSE06 band edges through the electrostatic potential in that middle, with spin–orbit coupling in the valence edge. It and the interface energy are means of the cell's two interfaces. The interface energy is against the bulk semiconductor and the strained contact, whose strain energy is the learned potential's, at the chemical potentials given, which are in the middle of any range that is left free, and against the pure element for any added atoms. That with no reservoir has each cell at the potentials that favour it least, of those that the two crystals allow. A relaxation has settled once its forces are under 0.12 eV/Å and the next step promises under 0.03 eV, or once they are under 0.35 eV/Å and two steps have gained under 0.03 eV.", "check_against_measurements": {"summary": "This method failed its comparison with measurements on such contacts. Against published barriers of 12 compound contacts on Si and Ge, half of them sputtered nitrides and most with one reading, it was 0.30 eV off (root mean square). The difference between two contacts was 0.36 eV off, which is worse than the 0.26 eV of predicting none, and had the right sign in only 7 of 18 pairs that differ by 0.2 eV or more. Three of the nitrides, including the worst miss, had an amorphous layer at the interface, which the calculation lacks, but it fails without them too. SiGe and interface energies are unchecked. So these values are this method's, and aren't known to be a real contact's.", "properties": {}}, "notes": ["every interface is clean and at 0 K; the search lets the outer 3 to 4 Å of each crystal mix, which for a reactive metal can take up most or all of the contact, as that may be only 11 Å thick", "the search is short and can miss the lowest arrangement, and the barriers have no image lowering or band bending", "the k-mesh is shifted to leave out the zone's centre, so states at a band's very edge aren't sampled; a negative barrier means that the Fermi level lies in the band, and its size is rough", "VASP supplied the band edges' small steps from the k-mesh to the true extrema, and the spin–orbit shift"], "caution": "Some of these results are doubtful; see the notes after them.", "electron_barrier_eV": 0.39, "hole_barrier_eV": 0.72, "hse06_band_gap_eV": 1.12, "interface_energy_J_per_m2": -0.33, "interface_energy_with_no_reservoir_J_per_m2": -0.15, "values_are": "means over the cells", "cells_without_a_result": 0, "barrier_standard_error_eV": 0.07, "barrier_standard_error_is": "from the difference between a cell's two interfaces", "chemical_potentials_against_the_elements_eV": {"Si": 0.0, "Hf": -0.24, "Ni": -0.48}, "cells": [{"contact_face": "(110)", "contact_strains_percent": [-2.2, -2.8], "area_angstrom2": 89.7, "formula": "Hf51Ni32Si112", "electron_barrier_eV": 0.41, "hole_barrier_eV": 0.71, "interface_energy_J_per_m2": -0.39, "rough_electron_barriers_at_the_semiconductors_upper_and_lower_faces_from_the_field_in_its_middle_eV": [0.29, 0.53], "depth_of_the_deepest_atom_whose_bonding_differs_from_the_bulks_angstrom": 4.0, "k_mesh": [4, 4, 1], "largest_force_eV_per_angstrom": 0.057, "relaxation_settled": true, "thickest_mixed_layer_angstrom": 2.7, "contact_atoms": 83, "contact_atoms_over_3.6_angstrom_from_the_semiconductors": 40, "structure_from_the_learned_potential": {"lattice_angstrom": [[-1.923, 9.993, 0.0], [-7.693, -6.662, 0.0], [1.598, 6.768, 39.063]], "species": ["Hf", "Hf", "Hf", "Hf", "Hf", "Hf", "Hf", "Hf", "Hf", "Hf", "Hf", "Hf", "Si", "Si", "Si", "Si", "Ni", "Ni", "Si", "Ni", "Si", "Ni", "Ni", "Ni", "Si", "Si", "Ni", "Si", "Ni", "Si", "Si", "Si", "Si", "Si", "Hf", "Si", "Si", "Si", "Si", "Si", "Si", "Si", "Si", "Si", "Si", "Si", "Si", "Si", "Si", "Si", "Si", "Si", "Si", "Si", "Si", "Si", "Si", "Si", "Si", "Si", "Si", "Si", "Si", "Si", "Si", "Si", "Si", "Si", "Si", "Si", "Si", "Si", "Si", "Si", "Si", "Si", "Si", "Si", "Si", "Si", "Si", "Si", "Si", "Si", "Si", "Si", "Si", "Si", "Si", "Si", "Si", "Si", "Si", "Si", "Si", "Si", "Si", "Si", "Si", "Si", "Si", "Si", "Si", "Si", "Si", "Si", "Si", "Si", "Si", "Si", "Si", "Si", "Si", "Si", "Si", "Si", "Si", "Si", "Si", "Hf", "Hf", "Si", "Si", "Si", "Si", "Si", "Si", "Si", "Si", "Si", "Si", "Ni", "Ni", "Ni", "Ni", "Ni", "Si", "Ni", "Si", "Ni", "Ni", "Si", "Si", "Hf", "Hf", "Hf", "Hf", "Hf", "Hf", "Hf", "Hf", "Hf", "Hf", "Hf", "Hf", "Hf", "Hf", "Hf", "Hf", "Ni", "Ni", "Ni", "Ni", "Ni", "Ni", "Ni", "Ni", "Hf", "Hf", "Hf", "Hf", "Hf", "Hf", "Hf", "Hf", "Hf", "Hf", "Hf", "Hf", "Hf", "Hf", "Hf", "Hf", "Ni", "Ni", "Ni", "Ni", "Ni", "Ni", "Ni", "Ni", "Hf", "Hf", "Hf", "Hf"], "cartesian_positions_angstrom": [[-3.336, 6.338, -14.838], [-4.223, 3.549, -14.806], [-8.138, 0.264, -14.835], [-3.314, -1.434, -14.765], [-2.282, 1.351, -14.748], [-7.134, 3.027, -14.726], [-6.201, -1.961, -14.764], [-7.091, -4.751, -14.694], [-5.245, 0.778, -13.311], [-1.408, 4.083, -13.321], [-2.298, 9.177, -13.18], [-6.095, 5.814, -13.151], [-1.987, 6.571, -12.566], [-5.605, 3.307, -12.509], [-2.851, -0.004, -12.49], [-7.646, 1.591, -12.314], [-7.279, -0.795, -12.459], [-6.596, -3.31, -12.353], [-0.792, 1.754, -12.255], [-3.266, 2.327, -12.184], [-4.829, -1.7, -12.288], [-4.214, 7.544, -12.227], [-3.678, 4.912, -12.105], [-7.965, 4.107, -12.095], [-7.716, -2.203, -10.796], [-2.295, 3.719, -10.622], [-4.268, 0.099, -10.656], [-5.564, -4.119, -10.53], [-5.803, 4.333, -10.526], [-6.618, 0.198, -10.516], [-0.003, 0.326, -10.548], [-4.894, 2.234, -10.513], [-4.562, 6.2, -10.46], [-2.253, -0.992, -10.412], [-1.934, 7.679, -10.179], [-3.869, -0.021, -8.389], [-5.712, 3.401, -8.384], [-1.971, 3.327, -8.292], [-7.7, -2.241, -7.527], [-5.768, -3.383, -8.282], [-7.577, 0.011, -8.292], [-3.876, 6.619, -8.225], [-7.663, -6.585, -8.232], [-1.974, 1.094, -7.486], [-3.866, -2.213, -7.474], [-1.884, 7.792, -7.476], [-5.714, 1.184, -7.442], [-7.639, 4.428, -7.435], [-3.832, 4.423, -7.414], [-7.693, -2.221, -5.104], [-1.923, 7.773, -5.104], [-5.77, 1.11, -5.104], [-7.693, 4.442, -5.104], [-1.923, 1.11, -5.104], [-3.846, 4.442, -5.104], [-3.846, -2.221, -5.104], [-5.77, -1.11, -4.318], [-7.693, 2.221, -4.318], [-3.846, 2.221, -4.318], [-5.77, 5.552, -4.318], [-7.693, -4.442, -4.318], [-1.923, 5.552, -4.318], [-1.923, -1.11, -4.318], [-5.77, -1.11, -1.963], [-7.693, 2.221, -1.963], [-3.846, 2.221, -1.963], [-5.77, 5.552, -1.963], [-7.693, -4.442, -1.963], [-1.923, 5.552, -1.963], [-1.923, -1.11, -1.963], [-3.846, 0.0, -1.178], [-5.77, 3.331, -1.178], [-1.923, 3.331, -1.178], [-3.846, 6.662, -1.178], [-5.77, -3.331, -1.178], [-7.693, 0.0, -1.178], [-1.923, 9.993, -1.178], [-3.846, 0.0, 1.178], [-5.77, 3.331, 1.178], [-1.923, 3.331, 1.178], [-3.846, 6.662, 1.178], [-5.77, -3.331, 1.178], [-7.693, 0.0, 1.178], [-1.923, 9.993, 1.178], [-1.923, 1.11, 1.963], [-3.846, 4.442, 1.963], [-7.693, -2.221, 1.963], [-1.923, 7.773, 1.963], [-3.846, -2.221, 1.963], [-5.77, 1.11, 1.963], [-7.693, 4.442, 1.963], [-1.923, 1.11, 4.318], [-3.846, 4.442, 4.318], [-7.693, -2.221, 4.318], [-1.923, 7.773, 4.318], [-3.846, -2.221, 4.318], [-5.77, 1.11, 4.318], [-7.693, 4.442, 4.318], [-7.693, -4.442, 5.104], [-1.923, 5.552, 5.104], [-5.77, -1.11, 5.104], [-7.693, 2.221, 5.104], [-1.923, -1.11, 5.104], [-3.846, 2.221, 5.104], [-5.77, 5.552, 5.104], [-7.844, 2.232, 7.398], [-5.772, -1.134, 7.421], [-1.926, 5.564, 7.435], [-7.716, -4.404, 7.44], [-5.812, 5.595, 7.495], [-1.978, -1.086, 7.546], [-3.912, 2.207, 7.504], [-5.919, 3.286, 8.122], [-7.649, 0.042, 8.166], [-7.742, -6.59, 8.289], [-3.944, -0.019, 8.344], [-1.951, 3.276, 8.34], [-5.852, -3.312, 8.396], [-3.858, 6.737, 8.516], [-4.662, 4.616, 10.075], [-1.65, 5.544, 10.061], [-6.73, 2.929, 10.508], [-7.153, 0.503, 10.526], [-6.722, -2.037, 10.545], [-7.275, 5.511, 10.556], [-9.083, 3.741, 10.551], [-4.765, -0.366, 10.576], [-1.635, 2.729, 10.68], [-4.785, 7.495, 10.739], [-2.418, 8.021, 10.791], [-3.932, 2.1, 10.873], [-5.642, 5.919, 12.233], [-8.385, -2.452, 12.237], [-8.034, -4.976, 12.286], [-5.224, 3.324, 12.348], [-8.774, 0.16, 12.316], [-3.177, 5.048, 12.338], [-4.052, -1.551, 12.427], [-6.044, -3.247, 12.525], [-9.448, 2.618, 12.522], [-4.548, 0.827, 12.56], [-2.188, 0.067, 12.665], [-7.002, 1.743, 12.708], [-3.609, 7.516, 13.353], [-2.676, 2.6, 13.371], [-6.518, -0.781, 13.375], [-7.522, 4.262, 13.372], [-1.71, 5.337, 14.741], [-4.608, 4.79, 14.753], [-4.594, -2.994, 14.854], [-7.494, -3.532, 14.845], [-0.733, 0.369, 14.947], [-3.639, -0.232, 14.965], [-5.535, 2.016, 14.949], [-8.467, 1.448, 14.946], [-7.474, 4.265, 16.366], [-3.632, 7.513, 16.359], [-6.537, -0.795, 16.373], [-2.671, 2.616, 16.358], [-9.404, 2.564, 17.247], [-5.548, 5.891, 17.233], [-8.448, -2.423, 17.23], [-4.59, 0.904, 17.248], [-7.959, -4.907, 17.25], [-4.106, -1.616, 17.252], [-8.928, 0.048, 17.237], [-5.07, 3.424, 17.236], [-2.182, 0.07, 18.084], [-6.032, -3.259, 18.117], [-3.149, 5.064, 18.122], [-6.996, 1.736, 18.092], [-8.905, 3.957, 19.584], [-5.061, 7.284, 19.599], [-7.943, -1.038, 19.595], [-4.102, 2.296, 19.577], [-2.184, 7.835, 19.585], [-6.033, 4.51, 19.601], [-1.225, 2.855, 19.594], [-5.07, -0.482, 19.582], [-6.973, 1.725, 21.065], [-3.146, 5.053, 21.09], [-6.032, -3.244, 21.088], [-2.181, 0.082, 21.076], [-8.898, 0.07, 21.938], [-5.051, 3.386, 21.95], [-7.957, -4.932, 21.92], [-4.107, -1.571, 21.928], [-9.378, 2.556, 21.92], [-5.547, 5.899, 21.931], [-8.437, -2.419, 21.942], [-4.569, 0.911, 21.953], [-3.619, 7.571, 22.786], [-7.462, 4.207, 22.781], [-2.66, 2.561, 22.859], [-6.498, -0.73, 22.844]]}, "structure_relaxed_in_r2scan": {"lattice_angstrom": [[-1.923, 9.993, 0.0], [-7.693, -6.662, 0.0], [1.587, 6.754, 39.061]], "species": ["Hf", "Hf", "Hf", "Hf", "Hf", "Hf", "Hf", "Hf", "Hf", "Hf", "Hf", "Hf", "Si", "Si", "Si", "Si", "Ni", "Ni", "Si", "Ni", "Si", "Ni", "Ni", "Ni", "Si", "Si", "Ni", "Si", "Ni", "Si", "Si", "Si", "Si", "Si", "Hf", "Si", "Si", "Si", "Si", "Si", "Si", "Si", "Si", "Si", "Si", "Si", "Si", "Si", "Si", "Si", "Si", "Si", "Si", "Si", "Si", "Si", "Si", "Si", "Si", "Si", "Si", "Si", "Si", "Si", "Si", "Si", "Si", "Si", "Si", "Si", "Si", "Si", "Si", "Si", "Si", "Si", "Si", "Si", "Si", "Si", "Si", "Si", "Si", "Si", "Si", "Si", "Si", "Si", "Si", "Si", "Si", "Si", "Si", "Si", "Si", "Si", "Si", "Si", "Si", "Si", "Si", "Si", "Si", "Si", "Si", "Si", "Si", "Si", "Si", "Si", "Si", "Si", "Si", "Si", "Si", "Si", "Si", "Si", "Si", "Hf", "Hf", "Si", "Si", "Si", "Si", "Si", "Si", "Si", "Si", "Si", "Si", "Ni", "Ni", "Ni", "Ni", "Ni", "Si", "Ni", "Si", "Ni", "Ni", "Si", "Si", "Hf", "Hf", "Hf", "Hf", "Hf", "Hf", "Hf", "Hf", "Hf", "Hf", "Hf", "Hf", "Hf", "Hf", "Hf", "Hf", "Ni", "Ni", "Ni", "Ni", "Ni", "Ni", "Ni", "Ni", "Hf", "Hf", "Hf", "Hf", "Hf", "Hf", "Hf", "Hf", "Hf", "Hf", "Hf", "Hf", "Hf", "Hf", "Hf", "Hf", "Ni", "Ni", "Ni", "Ni", "Ni", "Ni", "Ni", "Ni", "Hf", "Hf", "Hf", "Hf"], "cartesian_positions_angstrom": [[-3.36, 6.356, -14.838], [-4.217, 3.565, -14.813], [-8.131, 0.277, -14.869], [-3.31, -1.412, -14.793], [-2.293, 1.387, -14.765], [-7.151, 3.058, -14.76], [-6.203, -1.933, -14.786], [-7.083, -4.726, -14.702], [-5.261, 0.801, -13.332], [-1.408, 4.144, -13.329], [-2.323, 9.226, -13.155], [-6.088, 5.835, -13.187], [-2.002, 6.608, -12.583], [-5.616, 3.329, -12.524], [-2.88, 0.041, -12.495], [-7.663, 1.63, -12.343], [-7.301, -0.755, -12.402], [-6.557, -3.292, -12.368], [-0.829, 1.795, -12.291], [-3.242, 2.365, -12.22], [-4.815, -1.672, -12.352], [-4.228, 7.513, -12.241], [-3.701, 4.904, -12.166], [-7.909, 4.119, -12.128], [-7.726, -2.247, -10.815], [-2.351, 3.739, -10.638], [-4.333, 0.074, -10.648], [-5.65, -4.196, -10.515], [-5.78, 4.376, -10.534], [-6.67, 0.294, -10.507], [0.049, 0.399, -10.585], [-4.888, 2.236, -10.557], [-4.45, 6.168, -10.466], [-2.302, -1.016, -10.47], [-1.893, 7.769, -10.2], [-3.878, -0.034, -8.391], [-5.724, 3.407, -8.382], [-1.978, 3.337, -8.308], [-7.699, -2.24, -7.522], [-5.772, -3.404, -8.273], [-7.581, 0.024, -8.267], [-3.861, 6.637, -8.228], [-7.677, -6.599, -8.255], [-1.976, 1.089, -7.499], [-3.865, -2.212, -7.472], [-1.879, 7.784, -7.463], [-5.706, 1.188, -7.444], [-7.655, 4.408, -7.427], [-3.838, 4.433, -7.415], [-7.693, -2.221, -5.104], [-1.923, 7.773, -5.104], [-5.77, 1.11, -5.104], [-7.693, 4.442, -5.104], [-1.923, 1.11, -5.104], [-3.846, 4.442, -5.104], [-3.846, -2.221, -5.104], [-5.77, -1.11, -4.318], [-7.693, 2.221, -4.318], [-3.846, 2.221, -4.318], [-5.77, 5.552, -4.318], [-7.693, -4.442, -4.318], [-1.923, 5.552, -4.318], [-1.923, -1.11, -4.318], [-5.77, -1.11, -1.963], [-7.693, 2.221, -1.963], [-3.846, 2.221, -1.963], [-5.77, 5.552, -1.963], [-7.693, -4.442, -1.963], [-1.923, 5.552, -1.963], [-1.923, -1.11, -1.963], [-3.846, 0.0, -1.178], [-5.77, 3.331, -1.178], [-1.923, 3.331, -1.178], [-3.846, 6.662, -1.178], [-5.77, -3.331, -1.178], [-7.693, 0.0, -1.178], [-1.923, 9.993, -1.178], [-3.846, 0.0, 1.178], [-5.77, 3.331, 1.178], [-1.923, 3.331, 1.178], [-3.846, 6.662, 1.178], [-5.77, -3.331, 1.178], [-7.693, 0.0, 1.178], [-1.923, 9.993, 1.178], [-1.923, 1.11, 1.963], [-3.846, 4.442, 1.963], [-7.693, -2.221, 1.963], [-1.923, 7.773, 1.963], [-3.846, -2.221, 1.963], [-5.77, 1.11, 1.963], [-7.693, 4.442, 1.963], [-1.923, 1.11, 4.318], [-3.846, 4.442, 4.318], [-7.693, -2.221, 4.318], [-1.923, 7.773, 4.318], [-3.846, -2.221, 4.318], [-5.77, 1.11, 4.318], [-7.693, 4.442, 4.318], [-7.693, -4.442, 5.104], [-1.923, 5.552, 5.104], [-5.77, -1.11, 5.104], [-7.693, 2.221, 5.104], [-1.923, -1.11, 5.104], [-3.846, 2.221, 5.104], [-5.77, 5.552, 5.104], [-7.763, 2.194, 7.404], [-5.746, -1.192, 7.461], [-1.922, 5.528, 7.434], [-7.653, -4.443, 7.429], [-5.68, 5.532, 7.45], [-1.969, -1.112, 7.533], [-3.837, 2.183, 7.498], [-5.821, 3.249, 8.172], [-7.631, -0.018, 8.202], [-7.706, -6.64, 8.233], [-3.927, -0.034, 8.349], [-1.869, 3.261, 8.344], [-5.707, -3.443, 8.318], [-3.777, 6.748, 8.567], [-4.993, 4.938, 10.165], [-1.708, 5.618, 10.097], [-6.788, 2.988, 10.517], [-7.118, 0.571, 10.553], [-6.832, -1.956, 10.668], [-7.642, 5.693, 10.635], [-9.113, 3.638, 10.512], [-4.794, -0.245, 10.605], [-1.652, 2.897, 10.74], [-4.935, 7.656, 10.779], [-2.586, 8.069, 10.801], [-3.941, 2.386, 10.92], [-5.822, 6.044, 12.325], [-8.484, -2.355, 12.36], [-7.846, -4.827, 12.094], [-5.283, 3.438, 12.398], [-8.786, 0.25, 12.293], [-3.238, 4.883, 12.345], [-4.187, -1.465, 12.495], [-6.112, -3.094, 12.679], [-9.515, 2.68, 12.532], [-4.582, 0.942, 12.544], [-2.24, -0.027, 12.75], [-7.042, 1.848, 12.757], [-3.664, 7.423, 13.299], [-2.612, 2.505, 13.426], [-6.593, -0.641, 13.481], [-7.573, 4.351, 13.462], [-1.762, 5.352, 14.791], [-4.669, 4.813, 14.793], [-4.636, -2.928, 14.958], [-7.544, -3.478, 14.968], [-0.76, 0.384, 15.001], [-3.684, -0.167, 15.042], [-5.576, 2.06, 15.001], [-8.525, 1.49, 14.979], [-7.503, 4.3, 16.432], [-3.669, 7.523, 16.33], [-6.592, -0.724, 16.455], [-2.698, 2.595, 16.391], [-9.44, 2.578, 17.272], [-5.568, 5.92, 17.263], [-8.494, -2.4, 17.258], [-4.623, 0.934, 17.303], [-7.993, -4.895, 17.297], [-4.13, -1.582, 17.275], [-8.984, 0.087, 17.261], [-5.09, 3.445, 17.251], [-2.204, 0.069, 18.098], [-6.063, -3.223, 18.13], [-3.176, 5.075, 18.11], [-7.03, 1.783, 18.113], [-8.932, 3.982, 19.609], [-5.098, 7.3, 19.6], [-7.964, -1.012, 19.611], [-4.12, 2.316, 19.595], [-2.206, 7.841, 19.601], [-6.055, 4.517, 19.622], [-1.242, 2.87, 19.614], [-5.097, -0.463, 19.611], [-6.993, 1.745, 21.089], [-3.155, 5.063, 21.096], [-6.056, -3.226, 21.116], [-2.202, 0.088, 21.089], [-8.916, 0.08, 21.952], [-5.068, 3.406, 21.971], [-7.969, -4.921, 21.93], [-4.128, -1.56, 21.945], [-9.392, 2.571, 21.935], [-5.566, 5.916, 21.92], [-8.45, -2.402, 21.942], [-4.59, 0.926, 21.966], [-3.634, 7.571, 22.75], [-7.463, 4.236, 22.783], [-2.666, 2.568, 22.84], [-6.526, -0.71, 22.859]]}}, {"contact_face": "(100)", "contact_strains_percent": [4.5, -2.0], "area_angstrom2": 102.5, "formula": "Hf50Ni31Si127", "electron_barrier_eV": 0.44, "hole_barrier_eV": 0.68, "interface_energy_J_per_m2": -0.31, "rough_electron_barriers_at_the_semiconductors_upper_and_lower_faces_from_the_field_in_its_middle_eV": [0.62, 0.25], "depth_of_the_deepest_atom_whose_bonding_differs_from_the_bulks_angstrom": 3.9, "k_mesh": [4, 2, 1], "largest_force_eV_per_angstrom": 0.135, "relaxation_settled": true, "thickest_mixed_layer_angstrom": 2.0, "contact_atoms": 81, "contact_atoms_over_3.6_angstrom_from_the_semiconductors": 42, "structure_from_the_learned_potential": {"lattice_angstrom": [[0.0, 6.662, 0.0], [-15.386, 0.0, 0.0], [6.295, -1.971, 37.186]], "species": ["Ni", "Ni", "Ni", "Ni", "Ni", "Ni", "Hf", "Hf", "Hf", "Hf", "Hf", "Hf", "Hf", "Hf", "Hf", "Hf", "Hf", "Hf", "Ni", "Ni", "Ni", "Si", "Si", "Si", "Ni", "Si", "Ni", "Si", "Si", "Ni", "Si", "Si", "Si", "Si", "Si", "Si", "Si", "Si", "Si", "Si", "Hf", "Hf", "Si", "Si", "Si", "Si", "Si", "Si", "Si", "Si", "Si", "Si", "Si", "Si", "Si", "Si", "Si", "Si", "Si", "Si", "Si", "Si", "Si", "Si", "Si", "Si", "Si", "Si", "Si", "Si", "Si", "Si", "Si", "Si", "Si", "Si", "Si", "Si", "Si", "Si", "Si", "Si", "Si", "Si", "Si", "Si", "Si", "Si", "Si", "Si", "Si", "Si", "Si", "Si", "Si", "Si", "Si", "Si", "Si", "Si", "Si", "Si", "Si", "Si", "Si", "Si", "Si", "Si", "Si", "Si", "Si", "Si", "Si", "Si", "Si", "Si", "Si", "Si", "Si", "Si", "Si", "Si", "Si", "Si", "Si", "Si", "Si", "Si", "Si", "Si", "Si", "Si", "Si", "Si", "Si", "Si", "Si", "Si", "Si", "Si", "Si", "Si", "Si", "Si", "Si", "Si", "Si", "Ni", "Si", "Si", "Si", "Si", "Si", "Si", "Ni", "Ni", "Ni", "Ni", "Ni", "Ni", "Hf", "Hf", "Hf", "Hf", "Hf", "Hf", "Hf", "Hf", "Hf", "Hf", "Hf", "Hf", "Ni", "Ni", "Ni", "Ni", "Ni", "Ni", "Hf", "Hf", "Hf", "Hf", "Hf", "Hf", "Hf", "Hf", "Hf", "Hf", "Hf", "Hf", "Ni", "Ni", "Ni", "Ni", "Ni", "Ni", "Hf", "Hf", "Hf", "Hf", "Hf", "Hf", "Hf", "Hf", "Hf", "Hf", "Hf", "Hf"], "cartesian_positions_angstrom": [[-6.882, 1.419, -15.504], [-4.328, 1.41, -15.51], [-9.483, 1.42, -15.505], [-14.582, 1.454, -15.512], [-1.772, 1.417, -15.507], [-12.036, 1.448, -15.477], [-0.491, 3.706, -14.658], [-8.19, 5.798, -14.628], [-3.028, 5.762, -14.614], [-5.612, 3.707, -14.596], [-10.766, 3.724, -14.579], [-13.319, 5.841, -14.562], [-8.203, 2.422, -13.357], [-0.49, 0.425, -13.33], [-5.588, 0.302, -13.295], [-3.048, 2.41, -13.277], [-13.304, 2.431, -13.242], [-10.768, 0.483, -13.231], [-12.042, 4.791, -12.362], [-7.015, 4.573, -12.272], [-1.648, 4.866, -12.233], [-8.081, 6.629, -12.192], [-0.552, 2.873, -12.202], [-5.604, 2.729, -12.168], [-14.52, 4.622, -12.143], [-3.15, 6.563, -12.12], [-9.579, 4.986, -12.031], [-10.588, 2.944, -12.044], [-13.445, 6.652, -11.976], [-4.288, 4.569, -11.887], [-1.836, 1.361, -10.897], [-12.017, 1.532, -10.811], [-0.249, 5.97, -10.705], [-6.71, 1.17, -10.705], [-8.44, 3.598, -10.659], [-2.559, 3.609, -10.639], [-11.168, 5.799, -10.583], [-13.022, 3.854, -10.598], [-4.906, 6.289, -10.384], [-5.965, 4.169, -10.248], [-9.393, 1.126, -10.197], [-14.611, 1.741, -10.22], [-9.479, 3.32, -8.365], [-7.634, 6.64, -8.356], [-1.96, 3.362, -8.331], [-11.422, 6.558, -8.315], [-0.048, 6.578, -8.312], [-3.914, 0.002, -8.257], [-13.395, 3.388, -8.26], [-5.726, 3.351, -8.108], [-13.393, 1.054, -7.576], [-1.955, 1.114, -7.527], [-15.376, 4.401, -7.466], [-11.404, 4.368, -7.458], [-9.52, 1.092, -7.448], [-7.662, 4.461, -7.422], [-5.794, 1.112, -7.426], [-3.809, 4.477, -7.405], [-5.77, 1.11, -5.104], [-7.693, 4.442, -5.104], [-1.923, 1.11, -5.104], [-3.846, 4.442, -5.104], [-13.462, 1.11, -5.104], [0.0, 4.442, -5.104], [-9.616, 1.11, -5.104], [-11.539, 4.442, -5.104], [-3.846, 2.221, -4.318], [-5.77, 5.552, -4.318], [0.0, 2.221, -4.318], [-1.923, 5.552, -4.318], [-11.539, 2.221, -4.318], [-13.462, 5.552, -4.318], [-7.693, 2.221, -4.318], [-9.616, 5.552, -4.318], [-3.846, 2.221, -1.963], [-5.77, 5.552, -1.963], [0.0, 2.221, -1.963], [-1.923, 5.552, -1.963], [-11.539, 2.221, -1.963], [-13.462, 5.552, -1.963], [-7.693, 2.221, -1.963], [-9.616, 5.552, -1.963], [-1.923, 3.331, -1.178], [-3.846, 0.0, -1.178], [-13.462, 3.331, -1.178], [0.0, 6.662, -1.178], [-9.616, 3.331, -1.178], [-11.539, 6.662, -1.178], [-5.77, 3.331, -1.178], [-7.693, 6.662, -1.178], [-1.923, 3.331, 1.178], [-3.846, 6.662, 1.178], [-13.462, 3.331, 1.178], [0.0, 6.662, 1.178], [-9.616, 3.331, 1.178], [-11.539, 6.662, 1.178], [-5.77, 3.331, 1.178], [-7.693, 6.662, 1.178], [0.0, 4.442, 1.963], [-1.923, 1.11, 1.963], [-11.539, 4.442, 1.963], [-13.462, 1.11, 1.963], [-7.693, 4.442, 1.963], [-9.616, 1.11, 1.963], [-3.846, 4.442, 1.963], [-5.77, 1.11, 1.963], [0.0, 4.442, 4.318], [-1.923, 1.11, 4.318], [-11.539, 4.442, 4.318], [-13.462, 1.11, 4.318], [-7.693, 4.442, 4.318], [-9.616, 1.11, 4.318], [-3.846, 4.442, 4.318], [-5.77, 1.11, 4.318], [-13.462, 5.552, 5.104], [0.0, 2.221, 5.104], [-9.616, 5.552, 5.104], [-11.539, 2.221, 5.104], [-5.77, 5.552, 5.104], [-7.693, 2.221, 5.104], [-1.923, 5.552, 5.104], [-3.846, 2.221, 5.104], [-1.959, 5.616, 7.424], [-11.554, 2.173, 7.444], [-9.607, 5.468, 7.432], [-7.687, 2.194, 7.434], [-13.466, 5.534, 7.458], [-5.718, 5.608, 7.477], [-3.873, 2.247, 7.545], [-9.622, 3.22, 8.194], [-7.709, 6.616, 8.192], [-11.508, 6.598, 8.199], [-15.401, 6.656, 8.235], [-5.847, 3.406, 8.265], [-1.937, 3.421, 8.251], [-13.387, 3.347, 8.347], [-15.373, 2.262, 7.549], [-3.82, 0.045, 8.487], [-9.586, 2.453, 10.405], [-7.8, 5.982, 10.438], [-6.596, 3.871, 10.478], [-11.36, 6.022, 10.454], [-0.575, 6.2, 10.499], [-12.561, 3.903, 10.536], [-2.03, 3.92, 10.554], [-4.202, 1.337, 10.712], [-14.695, 1.707, 10.646], [-2.977, 6.104, 10.672], [-9.563, 4.579, 11.649], [-4.387, 4.72, 11.798], [-6.77, 0.868, 11.819], [-12.42, 0.937, 11.782], [-14.73, 4.716, 11.839], [-1.9, 0.927, 11.99], [-8.012, 2.791, 11.951], [-11.125, 2.83, 11.973], [-5.517, 2.714, 12.078], [-13.568, 2.826, 12.285], [-3.13, 2.781, 12.172], [-0.668, 2.849, 12.107], [-9.583, 0.472, 12.535], [-6.957, 5.078, 13.043], [-12.176, 5.171, 13.069], [-14.774, 0.448, 13.201], [-1.892, 5.1, 13.224], [-4.409, 0.381, 13.292], [-9.568, 3.863, 14.236], [-7.092, 1.666, 14.336], [-12.055, 1.657, 14.346], [-4.435, 3.83, 14.411], [-14.73, 3.881, 14.445], [-1.883, 1.754, 14.505], [-8.343, 6.119, 15.172], [-10.796, 6.124, 15.18], [-13.403, 6.13, 15.319], [-5.767, 6.103, 15.333], [-0.596, 6.132, 15.408], [-3.158, 6.11, 15.411], [-1.883, 3.905, 16.465], [-7.065, 3.902, 16.312], [-12.088, 3.923, 16.324], [-4.481, 1.68, 16.446], [-9.577, 1.739, 16.347], [-14.672, 1.693, 16.444], [-4.489, 5.052, 17.483], [-9.571, 5.091, 17.423], [-14.668, 5.049, 17.49], [-1.882, 0.557, 17.532], [-7.066, 0.536, 17.434], [-12.09, 0.526, 17.438], [-5.759, 2.811, 18.48], [-10.856, 2.814, 18.466], [-0.59, 2.794, 18.529], [-3.181, 2.798, 18.526], [-8.295, 2.819, 18.466], [-13.39, 2.802, 18.484], [-4.476, 0.532, 19.534], [-9.574, 0.54, 19.49], [-14.689, 0.526, 19.543], [-7.028, 5.088, 19.514], [-12.128, 5.072, 19.515], [-1.884, 5.059, 19.557], [-7.017, 1.711, 20.58], [-12.137, 1.668, 20.589], [-1.894, 1.656, 20.62], [-4.477, 3.911, 20.603], [-9.569, 3.917, 20.584], [-14.684, 3.882, 20.621]]}, "structure_relaxed_in_r2scan": {"lattice_angstrom": [[0.0, 6.662, 0.0], [-15.386, 0.0, 0.0], [6.292, -1.958, 37.167]], "species": ["Ni", "Ni", "Ni", "Ni", "Ni", "Ni", "Hf", "Hf", "Hf", "Hf", "Hf", "Hf", "Hf", "Hf", "Hf", "Hf", "Hf", "Hf", "Ni", "Ni", "Ni", "Si", "Si", "Si", "Ni", "Si", "Ni", "Si", "Si", "Ni", "Si", "Si", "Si", "Si", "Si", "Si", "Si", "Si", "Si", "Si", "Hf", "Hf", "Si", "Si", "Si", "Si", "Si", "Si", "Si", "Si", "Si", "Si", "Si", "Si", "Si", "Si", "Si", "Si", "Si", "Si", "Si", "Si", "Si", "Si", "Si", "Si", "Si", "Si", "Si", "Si", "Si", "Si", "Si", "Si", "Si", "Si", "Si", "Si", "Si", "Si", "Si", "Si", "Si", "Si", "Si", "Si", "Si", "Si", "Si", "Si", "Si", "Si", "Si", "Si", "Si", "Si", "Si", "Si", "Si", "Si", "Si", "Si", "Si", "Si", "Si", "Si", "Si", "Si", "Si", "Si", "Si", "Si", "Si", "Si", "Si", "Si", "Si", "Si", "Si", "Si", "Si", "Si", "Si", "Si", "Si", "Si", "Si", "Si", "Si", "Si", "Si", "Si", "Si", "Si", "Si", "Si", "Si", "Si", "Si", "Si", "Si", "Si", "Si", "Si", "Si", "Si", "Si", "Ni", "Si", "Si", "Si", "Si", "Si", "Si", "Ni", "Ni", "Ni", "Ni", "Ni", "Ni", "Hf", "Hf", "Hf", "Hf", "Hf", "Hf", "Hf", "Hf", "Hf", "Hf", "Hf", "Hf", "Ni", "Ni", "Ni", "Ni", "Ni", "Ni", "Hf", "Hf", "Hf", "Hf", "Hf", "Hf", "Hf", "Hf", "Hf", "Hf", "Hf", "Hf", "Ni", "Ni", "Ni", "Ni", "Ni", "Ni", "Hf", "Hf", "Hf", "Hf", "Hf", "Hf", "Hf", "Hf", "Hf", "Hf", "Hf", "Hf"], "cartesian_positions_angstrom": [[-6.867, 1.407, -15.495], [-4.323, 1.408, -15.512], [-9.465, 1.426, -15.492], [-14.584, 1.435, -15.506], [-1.776, 1.41, -15.508], [-12.024, 1.448, -15.459], [-0.458, 3.696, -14.719], [-8.207, 5.795, -14.662], [-3.017, 5.76, -14.636], [-5.607, 3.708, -14.642], [-10.758, 3.716, -14.62], [-13.295, 5.854, -14.594], [-8.204, 2.441, -13.388], [-0.461, 0.418, -13.355], [-5.585, 0.302, -13.356], [-3.035, 2.428, -13.303], [-13.301, 2.429, -13.253], [-10.755, 0.482, -13.23], [-12.034, 4.785, -12.37], [-7.015, 4.574, -12.295], [-1.635, 4.873, -12.273], [-8.089, 6.64, -12.218], [-0.529, 2.878, -12.247], [-5.606, 2.732, -12.192], [-14.5, 4.639, -12.191], [-3.147, 6.578, -12.13], [-9.559, 4.952, -12.133], [-10.576, 2.939, -12.052], [-13.427, 6.652, -11.997], [-4.252, 4.552, -11.872], [-1.794, 1.366, -10.921], [-12.005, 1.524, -10.847], [-0.289, 5.949, -10.712], [-6.696, 1.191, -10.729], [-8.482, 3.637, -10.657], [-2.529, 3.612, -10.645], [-11.088, 5.771, -10.623], [-13.033, 3.84, -10.631], [-4.897, 6.286, -10.401], [-5.956, 4.155, -10.28], [-9.387, 1.146, -10.206], [-14.588, 1.719, -10.28], [-9.485, 3.332, -8.365], [-7.635, 6.658, -8.349], [-1.977, 3.366, -8.324], [-11.414, 6.576, -8.338], [-0.048, 6.554, -8.328], [-3.91, 0.006, -8.267], [-13.395, 3.378, -8.275], [-5.753, 3.363, -8.114], [-13.392, 1.043, -7.572], [-1.941, 1.114, -7.532], [-15.382, 4.38, -7.469], [-11.412, 4.381, -7.461], [-9.516, 1.091, -7.436], [-7.678, 4.478, -7.418], [-5.793, 1.114, -7.429], [-3.83, 4.479, -7.405], [-5.77, 1.11, -5.104], [-7.693, 4.442, -5.104], [-1.923, 1.11, -5.104], [-3.846, 4.442, -5.104], [-13.462, 1.11, -5.104], [0.0, 4.442, -5.104], [-9.616, 1.11, -5.104], [-11.539, 4.442, -5.104], [-3.846, 2.221, -4.318], [-5.77, 5.552, -4.318], [0.0, 2.221, -4.318], [-1.923, 5.552, -4.318], [-11.539, 2.221, -4.318], [-13.462, 5.552, -4.318], [-7.693, 2.221, -4.318], [-9.616, 5.552, -4.318], [-3.846, 2.221, -1.963], [-5.77, 5.552, -1.963], [0.0, 2.221, -1.963], [-1.923, 5.552, -1.963], [-11.539, 2.221, -1.963], [-13.462, 5.552, -1.963], [-7.693, 2.221, -1.963], [-9.616, 5.552, -1.963], [-1.923, 3.331, -1.178], [-3.846, 0.0, -1.178], [-13.462, 3.331, -1.178], [0.0, 6.662, -1.178], [-9.616, 3.331, -1.178], [-11.539, 6.662, -1.178], [-5.77, 3.331, -1.178], [-7.693, 6.662, -1.178], [-1.923, 3.331, 1.178], [-3.846, 6.662, 1.178], [-13.462, 3.331, 1.178], [0.0, 6.662, 1.178], [-9.616, 3.331, 1.178], [-11.539, 6.662, 1.178], [-5.77, 3.331, 1.178], [-7.693, 6.662, 1.178], [0.0, 4.442, 1.963], [-1.923, 1.11, 1.963], [-11.539, 4.442, 1.963], [-13.462, 1.11, 1.963], [-7.693, 4.442, 1.963], [-9.616, 1.11, 1.963], [-3.846, 4.442, 1.963], [-5.77, 1.11, 1.963], [0.0, 4.442, 4.318], [-1.923, 1.11, 4.318], [-11.539, 4.442, 4.318], [-13.462, 1.11, 4.318], [-7.693, 4.442, 4.318], [-9.616, 1.11, 4.318], [-3.846, 4.442, 4.318], [-5.77, 1.11, 4.318], [-13.462, 5.552, 5.104], [0.0, 2.221, 5.104], [-9.616, 5.552, 5.104], [-11.539, 2.221, 5.104], [-5.77, 5.552, 5.104], [-7.693, 2.221, 5.104], [-1.923, 5.552, 5.104], [-3.846, 2.221, 5.104], [-1.943, 5.606, 7.428], [-11.534, 2.195, 7.439], [-9.599, 5.477, 7.435], [-7.684, 2.202, 7.436], [-13.454, 5.541, 7.448], [-5.699, 5.604, 7.473], [-3.858, 2.237, 7.543], [-9.608, 3.231, 8.228], [-7.69, 6.617, 8.182], [-11.505, 6.616, 8.18], [-15.384, 6.648, 8.248], [-5.838, 3.401, 8.27], [-1.916, 3.404, 8.263], [-13.374, 3.361, 8.329], [-15.353, 2.257, 7.551], [-3.792, 0.027, 8.474], [-9.589, 2.493, 10.458], [-7.752, 5.978, 10.432], [-6.636, 3.849, 10.469], [-11.452, 6.053, 10.444], [-0.575, 6.165, 10.53], [-12.534, 3.886, 10.509], [-2.049, 3.923, 10.56], [-4.08, 1.397, 10.716], [-14.84, 1.758, 10.684], [-2.971, 6.088, 10.689], [-9.547, 4.575, 11.692], [-4.388, 4.728, 11.857], [-6.779, 0.865, 11.85], [-12.445, 0.949, 11.81], [-14.76, 4.726, 11.911], [-1.9, 0.901, 12.019], [-7.981, 2.794, 11.981], [-11.168, 2.846, 11.995], [-5.476, 2.692, 12.021], [-13.607, 2.844, 12.248], [-3.106, 2.802, 12.245], [-0.715, 2.87, 12.196], [-9.596, 0.519, 12.623], [-6.962, 5.088, 13.045], [-12.163, 5.188, 13.057], [-14.781, 0.436, 13.234], [-1.912, 5.097, 13.288], [-4.433, 0.387, 13.316], [-9.57, 3.87, 14.276], [-7.092, 1.652, 14.362], [-12.074, 1.657, 14.361], [-4.464, 3.818, 14.46], [-14.716, 3.873, 14.496], [-1.906, 1.73, 14.541], [-8.331, 6.109, 15.156], [-10.823, 6.128, 15.159], [-13.402, 6.099, 15.327], [-5.766, 6.065, 15.345], [-0.594, 6.105, 15.427], [-3.17, 6.08, 15.428], [-1.88, 3.902, 16.501], [-7.058, 3.89, 16.356], [-12.088, 3.913, 16.373], [-4.494, 1.626, 16.472], [-9.575, 1.681, 16.346], [-14.662, 1.642, 16.459], [-4.491, 5.04, 17.48], [-9.569, 5.104, 17.399], [-14.657, 5.037, 17.479], [-1.885, 0.527, 17.502], [-7.069, 0.484, 17.406], [-12.082, 0.477, 17.403], [-5.754, 2.795, 18.473], [-10.85, 2.793, 18.458], [-0.585, 2.784, 18.52], [-3.18, 2.788, 18.516], [-8.292, 2.809, 18.451], [-13.391, 2.781, 18.479], [-4.473, 0.516, 19.525], [-9.563, 0.517, 19.461], [-14.694, 0.509, 19.526], [-7.019, 5.105, 19.501], [-12.107, 5.076, 19.5], [-1.884, 5.072, 19.551], [-7.017, 1.679, 20.53], [-12.128, 1.624, 20.527], [-1.888, 1.634, 20.557], [-4.476, 3.968, 20.546], [-9.554, 3.967, 20.509], [-14.673, 3.934, 20.552]]}}, {"contact_face": "(101)", "contact_strains_percent": [4.5, -6.7], "area_angstrom2": 51.3, "formula": "Hf34Ni18Si60", "electron_barrier_eV": 0.32, "hole_barrier_eV": 0.8, "interface_energy_J_per_m2": -0.39, "rough_electron_barriers_at_the_semiconductors_upper_and_lower_faces_from_the_field_in_its_middle_eV": [0.19, 0.45], "k_mesh": [4, 4, 1], "largest_force_eV_per_angstrom": 0.063, "relaxation_settled": true, "thickest_mixed_layer_angstrom": 2.3, "contact_atoms": 52, "contact_atoms_over_3.6_angstrom_from_the_semiconductors": 32, "structure_from_the_learned_potential": {"lattice_angstrom": [[0.0, 6.662, 0.0], [-7.693, 0.0, 0.0], [-2.773, -1.429, 40.016]], "species": ["Hf", "Ni", "Hf", "Ni", "Hf", "Hf", "Hf", "Hf", "Hf", "Hf", "Ni", "Si", "Si", "Ni", "Si", "Si", "Si", "Si", "Ni", "Hf", "Si", "Si", "Si", "Si", "Si", "Si", "Si", "Si", "Si", "Si", "Si", "Si", "Si", "Si", "Si", "Si", "Si", "Si", "Si", "Si", "Si", "Si", "Si", "Si", "Si", "Si", "Si", "Si", "Si", "Si", "Si", "Si", "Si", "Si", "Si", "Si", "Si", "Si", "Si", "Si", "Si", "Si", "Si", "Si", "Si", "Si", "Si", "Si", "Hf", "Ni", "Si", "Si", "Si", "Si", "Si", "Si", "Ni", "Hf", "Hf", "Hf", "Ni", "Hf", "Hf", "Hf", "Ni", "Ni", "Hf", "Hf", "Hf", "Hf", "Ni", "Ni", "Hf", "Hf", "Hf", "Hf", "Ni", "Ni", "Hf", "Hf", "Hf", "Hf", "Ni", "Ni", "Hf", "Hf", "Hf", "Hf", "Ni", "Ni", "Hf", "Hf"], "cartesian_positions_angstrom": [[-7.22, 6.658, -15.15], [-5.714, 4.41, -15.141], [-3.418, 3.34, -15.043], [-1.803, 1.053, -14.944], [-4.095, 0.032, -14.656], [-0.254, 3.258, -14.583], [-1.743, 5.38, -13.027], [-5.553, 2.064, -12.923], [-6.185, 5.252, -12.787], [-2.453, 2.008, -12.57], [-0.136, 0.851, -12.368], [-4.026, 6.56, -11.886], [-0.151, 3.269, -11.852], [-3.969, 4.11, -11.776], [-6.186, 0.509, -10.72], [-1.861, 0.26, -10.654], [-2.039, 4.012, -10.542], [-5.882, 3.834, -10.549], [-0.091, 5.568, -10.54], [-3.969, 1.879, -9.87], [0.001, 6.567, -8.428], [-3.79, 6.524, -8.267], [-1.945, 3.324, -8.248], [-5.834, 3.31, -8.217], [-5.773, 1.022, -7.523], [-1.891, 1.047, -7.492], [-0.041, 4.437, -7.437], [-3.879, 4.372, -7.43], [-5.77, 1.11, -5.104], [0.0, 4.442, -5.104], [-1.923, 1.11, -5.104], [-3.846, 4.442, -5.104], [-3.846, 2.221, -4.318], [-5.77, 5.552, -4.318], [0.0, 2.221, -4.318], [-1.923, 5.552, -4.318], [-3.846, 2.221, -1.963], [-5.77, 5.552, -1.963], [0.0, 2.221, -1.963], [-1.923, 5.552, -1.963], [-1.923, 3.331, -1.178], [-3.846, 6.662, -1.178], [-5.77, 3.331, -1.178], [0.0, 6.662, -1.178], [-1.923, 3.331, 1.178], [-3.846, 6.662, 1.178], [-5.77, 3.331, 1.178], [0.0, 6.662, 1.178], [0.0, 4.442, 1.963], [-1.923, 1.11, 1.963], [-3.846, 4.442, 1.963], [-5.77, 1.11, 1.963], [0.0, 4.442, 4.318], [-1.923, 1.11, 4.318], [-3.846, 4.442, 4.318], [-5.77, 1.11, 4.318], [-5.77, 5.552, 5.104], [0.0, 2.221, 5.104], [-1.923, 5.552, 5.104], [-3.846, 2.221, 5.104], [-3.801, 2.156, 7.411], [-5.757, 5.542, 7.469], [-7.673, 2.255, 7.476], [-1.976, 5.546, 7.524], [-7.717, 0.036, 8.177], [-5.655, 3.288, 8.251], [-1.974, 3.297, 8.309], [-3.923, 0.024, 8.374], [-7.695, 4.459, 9.674], [-2.63, 5.978, 10.193], [-4.771, 3.027, 10.489], [-0.516, 0.299, 10.494], [-4.763, 0.519, 10.6], [-2.407, 3.738, 10.743], [-2.657, 0.805, 11.897], [-6.378, 4.036, 11.911], [-6.49, 6.374, 11.958], [-0.348, 2.098, 12.366], [-4.124, 5.241, 12.463], [-1.088, 5.274, 12.714], [-2.665, 2.945, 12.866], [-4.998, 1.83, 13.068], [-2.549, 0.65, 14.546], [-6.44, 4.085, 14.543], [-1.034, 2.973, 14.801], [-4.866, 6.278, 14.872], [-7.194, 0.711, 14.988], [-3.344, 4.045, 15.154], [-0.958, 5.253, 16.531], [-4.866, 1.866, 16.534], [-7.147, 2.99, 16.864], [-3.286, 6.301, 16.903], [-1.75, 1.882, 17.195], [-5.606, 5.222, 17.234], [-7.085, 0.727, 18.602], [-3.233, 4.042, 18.6], [-5.556, 2.954, 18.928], [-1.702, 6.294, 18.931], [-0.172, 4.06, 19.268], [-4.026, 0.725, 19.284], [-1.655, 1.896, 20.652], [-5.494, 5.213, 20.668], [-0.115, 6.326, 20.989], [-3.98, 2.982, 20.991], [-2.445, 5.226, 21.321], [-6.282, 1.891, 21.335], [-0.062, 4.104, 22.665], [-3.904, 0.743, 22.727], [-6.19, 6.299, 23.053], [-2.382, 2.949, 23.001], [-0.822, 0.698, 23.398], [-4.67, 3.999, 23.437]]}, "structure_relaxed_in_r2scan": {"lattice_angstrom": [[0.0, 6.662, 0.0], [-7.693, 0.0, 0.0], [-2.751, -1.404, 40.1]], "species": ["Hf", "Ni", "Hf", "Ni", "Hf", "Hf", "Hf", "Hf", "Hf", "Hf", "Ni", "Si", "Si", "Ni", "Si", "Si", "Si", "Si", "Ni", "Hf", "Si", "Si", "Si", "Si", "Si", "Si", "Si", "Si", "Si", "Si", "Si", "Si", "Si", "Si", "Si", "Si", "Si", "Si", "Si", "Si", "Si", "Si", "Si", "Si", "Si", "Si", "Si", "Si", "Si", "Si", "Si", "Si", "Si", "Si", "Si", "Si", "Si", "Si", "Si", "Si", "Si", "Si", "Si", "Si", "Si", "Si", "Si", "Si", "Hf", "Ni", "Si", "Si", "Si", "Si", "Si", "Si", "Ni", "Hf", "Hf", "Hf", "Ni", "Hf", "Hf", "Hf", "Ni", "Ni", "Hf", "Hf", "Hf", "Hf", "Ni", "Ni", "Hf", "Hf", "Hf", "Hf", "Ni", "Ni", "Hf", "Hf", "Hf", "Hf", "Ni", "Ni", "Hf", "Hf", "Hf", "Hf", "Ni", "Ni", "Hf", "Hf"], "cartesian_positions_angstrom": [[-7.236, 6.651, -15.203], [-5.746, 4.375, -15.136], [-3.423, 3.306, -15.071], [-1.851, 1.004, -14.954], [-4.149, -0.004, -14.663], [-0.294, 3.218, -14.606], [-1.801, 5.33, -13.048], [-5.57, 2.066, -12.934], [-6.216, 5.256, -12.792], [-2.444, 1.979, -12.548], [-0.16, 0.833, -12.381], [-4.064, 6.556, -11.887], [-0.184, 3.278, -11.87], [-3.976, 4.143, -11.841], [-6.177, 0.479, -10.714], [-1.935, 0.21, -10.638], [-2.073, 3.944, -10.561], [-5.906, 3.833, -10.587], [-0.131, 5.568, -10.561], [-4.062, 1.909, -9.917], [-0.021, 6.564, -8.448], [-3.767, 6.541, -8.284], [-1.955, 3.316, -8.255], [-5.86, 3.314, -8.227], [-5.79, 1.011, -7.548], [-1.891, 1.042, -7.474], [-0.062, 4.446, -7.436], [-3.889, 4.376, -7.443], [-5.77, 1.11, -5.104], [0.0, 4.442, -5.104], [-1.923, 1.11, -5.104], [-3.846, 4.442, -5.104], [-3.846, 2.221, -4.318], [-5.77, 5.552, -4.318], [0.0, 2.221, -4.318], [-1.923, 5.552, -4.318], [-3.846, 2.221, -1.963], [-5.77, 5.552, -1.963], [0.0, 2.221, -1.963], [-1.923, 5.552, -1.963], [-1.923, 3.331, -1.178], [-3.846, 6.662, -1.178], [-5.77, 3.331, -1.178], [0.0, 6.662, -1.178], [-1.923, 3.331, 1.178], [-3.846, 6.662, 1.178], [-5.77, 3.331, 1.178], [0.0, 6.662, 1.178], [0.0, 4.442, 1.963], [-1.923, 1.11, 1.963], [-3.846, 4.442, 1.963], [-5.77, 1.11, 1.963], [0.0, 4.442, 4.318], [-1.923, 1.11, 4.318], [-3.846, 4.442, 4.318], [-5.77, 1.11, 4.318], [-5.77, 5.552, 5.104], [0.0, 2.221, 5.104], [-1.923, 5.552, 5.104], [-3.846, 2.221, 5.104], [-3.825, 2.13, 7.418], [-5.734, 5.562, 7.472], [-7.701, 2.247, 7.47], [-1.979, 5.536, 7.47], [-7.719, 0.015, 8.169], [-5.682, 3.296, 8.232], [-2.011, 3.292, 8.318], [-3.867, 0.003, 8.409], [-7.795, 4.404, 9.715], [-2.734, 6.046, 10.344], [-4.85, 3.002, 10.487], [-0.591, 0.316, 10.457], [-4.777, 0.528, 10.656], [-2.57, 3.816, 10.828], [-2.73, 0.843, 12.025], [-6.417, 4.062, 11.933], [-6.564, 6.375, 11.884], [-0.403, 2.104, 12.361], [-4.226, 5.337, 12.625], [-1.146, 5.316, 12.759], [-2.681, 2.991, 12.958], [-5.051, 1.89, 13.109], [-2.576, 0.677, 14.636], [-6.442, 4.136, 14.586], [-1.002, 2.988, 14.849], [-4.859, 6.296, 15.052], [-7.192, 0.735, 15.04], [-3.354, 4.015, 15.238], [-0.935, 5.27, 16.571], [-4.843, 1.852, 16.634], [-7.124, 2.981, 16.915], [-3.248, 6.28, 17.018], [-1.727, 1.887, 17.259], [-5.598, 5.204, 17.324], [-7.066, 0.734, 18.684], [-3.215, 4.036, 18.686], [-5.539, 2.957, 19.001], [-1.67, 6.298, 19.007], [-0.16, 4.063, 19.318], [-4.004, 0.703, 19.355], [-1.642, 1.91, 20.715], [-5.479, 5.196, 20.758], [-0.1, 6.318, 21.052], [-3.973, 2.965, 21.058], [-2.423, 5.225, 21.379], [-6.285, 1.89, 21.403], [-0.051, 4.091, 22.752], [-3.914, 0.719, 22.808], [-6.207, 6.304, 23.119], [-2.397, 2.958, 23.058], [-0.832, 0.724, 23.458], [-4.676, 3.985, 23.517]]}}, {"contact_face": "(112)", "contact_strains_percent": [-2.2, -2.4], "area_angstrom2": 89.7, "formula": "Hf44Ni25Si110", "electron_barrier_eV": 0.41, "hole_barrier_eV": 0.71, "interface_energy_J_per_m2": -0.21, "rough_electron_barriers_at_the_semiconductors_upper_and_lower_faces_from_the_field_in_its_middle_eV": [0.26, 0.57], "depth_of_the_deepest_atom_whose_bonding_differs_from_the_bulks_angstrom": 4.0, "k_mesh": [4, 4, 1], "largest_force_eV_per_angstrom": 0.043, "relaxation_settled": true, "thickest_mixed_layer_angstrom": 3.2, "contact_atoms": 69, "contact_atoms_over_3.6_angstrom_from_the_semiconductors": 32, "structure_from_the_learned_potential": {"lattice_angstrom": [[-1.923, 9.993, 0.0], [-7.693, -6.662, 0.0], [0.18, -2.012, 36.596]], "species": ["Hf", "Hf", "Ni", "Hf", "Hf", "Hf", "Hf", "Ni", "Ni", "Ni", "Hf", "Hf", "Hf", "Si", "Si", "Hf", "Hf", "Si", "Si", "Si", "Ni", "Hf", "Ni", "Ni", "Si", "Si", "Si", "Si", "Si", "Si", "Si", "Si", "Ni", "Ni", "Si", "Si", "Si", "Si", "Si", "Si", "Si", "Si", "Si", "Si", "Si", "Si", "Si", "Si", "Si", "Si", "Si", "Si", "Si", "Si", "Si", "Si", "Si", "Si", "Si", "Si", "Si", "Si", "Si", "Si", "Si", "Si", "Si", "Si", "Si", "Si", "Si", "Si", "Si", "Si", "Si", "Si", "Si", "Si", "Si", "Si", "Si", "Si", "Si", "Si", "Si", "Si", "Si", "Si", "Si", "Si", "Si", "Si", "Si", "Si", "Si", "Si", "Si", "Si", "Si", "Si", "Si", "Si", "Si", "Si", "Si", "Si", "Si", "Si", "Si", "Si", "Si", "Si", "Si", "Si", "Si", "Si", "Si", "Si", "Hf", "Si", "Si", "Si", "Si", "Si", "Hf", "Si", "Si", "Si", "Si", "Si", "Si", "Ni", "Ni", "Ni", "Ni", "Hf", "Si", "Hf", "Hf", "Hf", "Si", "Hf", "Hf", "Hf", "Hf", "Ni", "Hf", "Ni", "Ni", "Ni", "Hf", "Hf", "Hf", "Hf", "Hf", "Hf", "Hf", "Ni", "Ni", "Ni", "Ni", "Hf", "Hf", "Hf", "Hf", "Hf", "Hf", "Hf", "Hf", "Ni", "Ni", "Ni", "Ni", "Hf", "Hf", "Hf", "Hf", "Hf", "Hf"], "cartesian_positions_angstrom": [[-3.446, 0.922, -15.322], [-7.21, -2.102, -15.251], [-6.844, -4.683, -14.678], [-0.646, -0.412, -14.598], [-4.394, -3.707, -14.568], [-4.42, 3.999, -14.547], [-8.303, 0.781, -14.5], [-1.979, 5.122, -14.516], [-3.071, -1.491, -14.384], [-5.85, 1.774, -14.303], [-1.434, 2.647, -13.624], [-5.306, -0.63, -13.135], [-3.49, 6.744, -12.952], [-6.44, -3.184, -12.887], [-3.956, 1.907, -12.917], [-7.844, 3.936, -12.686], [-8.372, -1.278, -12.199], [-6.91, 1.403, -12.179], [-5.481, 5.101, -12.201], [-1.674, 8.442, -12.13], [-4.183, -2.716, -12.021], [-2.241, -0.108, -12.004], [-3.508, 4.043, -11.959], [-7.677, -4.146, -11.271], [-5.64, 3.157, -10.749], [-2.066, 2.939, -10.619], [-7.637, -6.314, -10.573], [-4.04, 1.356, -10.559], [-4.44, 7.61, -10.545], [-5.981, -2.659, -10.508], [-2.752, 5.606, -10.503], [-6.564, -0.254, -10.367], [-4.324, -0.852, -10.38], [-8.281, -1.903, -9.684], [-3.771, 6.638, -8.356], [-5.797, 3.33, -8.337], [-9.577, 3.332, -8.264], [-3.848, -0.015, -8.284], [-5.705, -3.347, -8.24], [-1.921, 3.32, -8.24], [-7.616, -0.022, -8.227], [-3.789, -2.233, -7.464], [-1.877, 7.767, -7.506], [-3.868, 4.418, -7.485], [-7.678, 4.43, -7.47], [-1.897, 1.08, -7.472], [-5.72, 1.128, -7.429], [-7.607, -2.262, -7.43], [-7.693, -2.221, -5.104], [-1.923, 7.773, -5.104], [-5.77, 1.11, -5.104], [-7.693, 4.442, -5.104], [-1.923, 1.11, -5.104], [-3.846, 4.442, -5.104], [-3.846, -2.221, -5.104], [-5.77, -1.11, -4.318], [-7.693, 2.221, -4.318], [-3.846, 2.221, -4.318], [-5.77, 5.552, -4.318], [-7.693, -4.442, -4.318], [-1.923, 5.552, -4.318], [-1.923, -1.11, -4.318], [-5.77, -1.11, -1.963], [-7.693, 2.221, -1.963], [-3.846, 2.221, -1.963], [-5.77, 5.552, -1.963], [-7.693, -4.442, -1.963], [-1.923, 5.552, -1.963], [-1.923, -1.11, -1.963], [-3.846, 0.0, -1.178], [-5.77, 3.331, -1.178], [-1.923, 3.331, -1.178], [-3.846, 6.662, -1.178], [-5.77, -3.331, -1.178], [-7.693, 0.0, -1.178], [-1.923, 9.993, -1.178], [-3.846, 0.0, 1.178], [-5.77, 3.331, 1.178], [-1.923, 3.331, 1.178], [-3.846, 6.662, 1.178], [-5.77, -3.331, 1.178], [-7.693, 0.0, 1.178], [-1.923, 9.993, 1.178], [-1.923, 1.11, 1.963], [-3.846, 4.442, 1.963], [-7.693, -2.221, 1.963], [-1.923, 7.773, 1.963], [-3.846, -2.221, 1.963], [-5.77, 1.11, 1.963], [-7.693, 4.442, 1.963], [-1.923, 1.11, 4.318], [-3.846, 4.442, 4.318], [-7.693, -2.221, 4.318], [-1.923, 7.773, 4.318], [-3.846, -2.221, 4.318], [-5.77, 1.11, 4.318], [-7.693, 4.442, 4.318], [-7.693, -4.442, 5.104], [-1.923, 5.552, 5.104], [-5.77, -1.11, 5.104], [-7.693, 2.221, 5.104], [-1.923, -1.11, 5.104], [-3.846, 2.221, 5.104], [-5.77, 5.552, 5.104], [-1.944, 5.556, 7.387], [-3.816, 2.22, 7.458], [-5.719, 5.605, 7.47], [-5.838, -1.143, 7.48], [-1.963, -1.024, 7.481], [-7.638, -4.482, 7.494], [-7.672, 2.262, 7.492], [-3.81, 6.745, 8.186], [-5.697, 3.389, 8.21], [-1.851, 3.356, 8.238], [-7.803, 0.036, 8.25], [-3.963, 0.022, 8.338], [-5.697, -3.388, 8.378], [-9.606, 3.292, 8.406], [-6.235, -1.348, 10.231], [-7.455, 3.335, 10.462], [-8.827, -0.164, 10.425], [-3.5, 7.218, 10.441], [-1.356, 4.106, 10.428], [-5.073, 3.245, 10.468], [-7.239, -4.589, 10.457], [-4.567, 0.858, 10.542], [-4.68, -3.435, 10.8], [-0.688, -0.475, 10.806], [-2.303, 1.174, 11.166], [-3.453, 4.648, 11.63], [-7.328, 1.24, 11.678], [-4.734, 6.636, 12.272], [-1.704, 3.014, 12.437], [-8.665, 3.226, 12.484], [-5.559, -0.108, 12.458], [-6.268, 4.454, 12.657], [-3.277, -0.922, 12.733], [-8.041, -1.384, 12.807], [-2.286, 7.569, 12.819], [-4.194, 2.122, 12.93], [-7.124, -4.37, 13.03], [-5.24, -2.596, 13.375], [-1.347, 0.594, 13.668], [-3.281, 4.844, 14.264], [-7.109, 1.518, 14.302], [-5.729, 5.65, 15.024], [-4.292, 7.832, 15.056], [-6.653, -1.017, 15.067], [-1.836, 8.939, 15.13], [-2.822, 2.321, 15.165], [-4.258, 0.082, 15.134], [-8.082, 4.486, 15.208], [-8.138, -3.252, 15.212], [-1.39, 6.44, 15.818], [-5.232, 3.155, 15.863], [-5.193, -2.654, 16.564], [-1.332, 0.652, 16.704], [-6.648, 4.831, 17.43], [-2.803, 8.112, 17.413], [-7.609, -1.826, 17.445], [-3.775, 1.484, 17.46], [-6.174, 0.383, 17.418], [-2.35, 3.712, 17.484], [-4.252, 5.908, 17.38], [-8.069, 2.562, 17.465], [-3.318, -1.045, 18.192], [-7.142, -4.324, 18.232], [-5.224, 3.15, 18.998], [-1.333, 6.498, 18.997], [-4.714, 0.656, 19.782], [-0.868, 4.011, 19.79], [-7.589, 4.045, 19.744], [-3.765, 7.299, 19.727], [-6.157, 6.242, 19.719], [-2.293, 9.533, 19.739], [-2.278, 1.736, 19.78], [-6.15, -1.488, 19.796], [-3.327, 4.769, 20.575], [-7.168, 1.46, 20.703]]}, "structure_relaxed_in_r2scan": {"lattice_angstrom": [[-1.923, 9.993, 0.0], [-7.693, -6.662, 0.0], [0.196, -2.088, 36.748]], "species": ["Hf", "Hf", "Ni", "Hf", "Hf", "Hf", "Hf", "Ni", "Ni", "Ni", "Hf", "Hf", "Hf", "Si", "Si", "Hf", "Hf", "Si", "Si", "Si", "Ni", "Hf", "Ni", "Ni", "Si", "Si", "Si", "Si", "Si", "Si", "Si", "Si", "Ni", "Ni", "Si", "Si", "Si", "Si", "Si", "Si", "Si", "Si", "Si", "Si", "Si", "Si", "Si", "Si", "Si", "Si", "Si", "Si", "Si", "Si", "Si", "Si", "Si", "Si", "Si", "Si", "Si", "Si", "Si", "Si", "Si", "Si", "Si", "Si", "Si", "Si", "Si", "Si", "Si", "Si", "Si", "Si", "Si", "Si", "Si", "Si", "Si", "Si", "Si", "Si", "Si", "Si", "Si", "Si", "Si", "Si", "Si", "Si", "Si", "Si", "Si", "Si", "Si", "Si", "Si", "Si", "Si", "Si", "Si", "Si", "Si", "Si", "Si", "Si", "Si", "Si", "Si", "Si", "Si", "Si", "Si", "Si", "Si", "Si", "Hf", "Si", "Si", "Si", "Si", "Si", "Hf", "Si", "Si", "Si", "Si", "Si", "Si", "Ni", "Ni", "Ni", "Ni", "Hf", "Si", "Hf", "Hf", "Hf", "Si", "Hf", "Hf", "Hf", "Hf", "Ni", "Hf", "Ni", "Ni", "Ni", "Hf", "Hf", "Hf", "Hf", "Hf", "Hf", "Hf", "Ni", "Ni", "Ni", "Ni", "Hf", "Hf", "Hf", "Hf", "Hf", "Hf", "Hf", "Hf", "Ni", "Ni", "Ni", "Ni", "Hf", "Hf", "Hf", "Hf", "Hf", "Hf"], "cartesian_positions_angstrom": [[-3.317, 0.985, -15.293], [-7.179, -2.082, -15.26], [-6.828, -4.678, -14.689], [-0.618, -0.392, -14.594], [-4.374, -3.716, -14.554], [-4.326, 4.008, -14.496], [-8.29, 0.822, -14.539], [-1.91, 5.163, -14.591], [-2.988, -1.485, -14.517], [-5.81, 1.796, -14.312], [-1.413, 2.686, -13.567], [-5.24, -0.631, -13.231], [-3.485, 6.748, -12.974], [-6.433, -3.143, -12.897], [-3.936, 1.884, -12.902], [-7.826, 3.943, -12.709], [-8.342, -1.2, -12.216], [-6.887, 1.376, -12.208], [-5.485, 5.1, -12.19], [-1.68, 8.48, -12.184], [-4.265, -2.772, -11.936], [-2.238, -0.124, -11.991], [-3.62, 3.945, -11.824], [-7.661, -4.124, -11.238], [-5.62, 3.108, -10.737], [-2.033, 2.975, -10.586], [-7.641, -6.32, -10.602], [-4.001, 1.338, -10.528], [-4.467, 7.546, -10.563], [-6.03, -2.625, -10.484], [-2.756, 5.562, -10.532], [-6.554, -0.246, -10.355], [-4.336, -0.889, -10.349], [-8.298, -1.848, -9.681], [-3.797, 6.633, -8.371], [-5.793, 3.305, -8.341], [-9.59, 3.338, -8.277], [-3.854, -0.036, -8.258], [-5.723, -3.362, -8.217], [-1.906, 3.308, -8.219], [-7.622, -0.003, -8.224], [-3.795, -2.259, -7.446], [-1.893, 7.769, -7.521], [-3.867, 4.407, -7.493], [-7.674, 4.408, -7.47], [-1.906, 1.075, -7.47], [-5.726, 1.118, -7.419], [-7.621, -2.257, -7.428], [-7.693, -2.221, -5.104], [-1.923, 7.773, -5.104], [-5.77, 1.11, -5.104], [-7.693, 4.442, -5.104], [-1.923, 1.11, -5.104], [-3.846, 4.442, -5.104], [-3.846, -2.221, -5.104], [-5.77, -1.11, -4.318], [-7.693, 2.221, -4.318], [-3.846, 2.221, -4.318], [-5.77, 5.552, -4.318], [-7.693, -4.442, -4.318], [-1.923, 5.552, -4.318], [-1.923, -1.11, -4.318], [-5.77, -1.11, -1.963], [-7.693, 2.221, -1.963], [-3.846, 2.221, -1.963], [-5.77, 5.552, -1.963], [-7.693, -4.442, -1.963], [-1.923, 5.552, -1.963], [-1.923, -1.11, -1.963], [-3.846, 0.0, -1.178], [-5.77, 3.331, -1.178], [-1.923, 3.331, -1.178], [-3.846, 6.662, -1.178], [-5.77, -3.331, -1.178], [-7.693, 0.0, -1.178], [-1.923, 9.993, -1.178], [-3.846, 0.0, 1.178], [-5.77, 3.331, 1.178], [-1.923, 3.331, 1.178], [-3.846, 6.662, 1.178], [-5.77, -3.331, 1.178], [-7.693, 0.0, 1.178], [-1.923, 9.993, 1.178], [-1.923, 1.11, 1.963], [-3.846, 4.442, 1.963], [-7.693, -2.221, 1.963], [-1.923, 7.773, 1.963], [-3.846, -2.221, 1.963], [-5.77, 1.11, 1.963], [-7.693, 4.442, 1.963], [-1.923, 1.11, 4.318], [-3.846, 4.442, 4.318], [-7.693, -2.221, 4.318], [-1.923, 7.773, 4.318], [-3.846, -2.221, 4.318], [-5.77, 1.11, 4.318], [-7.693, 4.442, 4.318], [-7.693, -4.442, 5.104], [-1.923, 5.552, 5.104], [-5.77, -1.11, 5.104], [-7.693, 2.221, 5.104], [-1.923, -1.11, 5.104], [-3.846, 2.221, 5.104], [-5.77, 5.552, 5.104], [-1.962, 5.542, 7.399], [-3.892, 2.251, 7.482], [-5.798, 5.623, 7.488], [-5.863, -1.123, 7.452], [-1.995, -1.032, 7.466], [-7.721, -4.458, 7.427], [-7.714, 2.26, 7.48], [-3.838, 6.737, 8.201], [-5.795, 3.417, 8.309], [-1.909, 3.349, 8.301], [-7.812, 0.037, 8.24], [-3.978, 0.038, 8.354], [-5.818, -3.331, 8.286], [-9.658, 3.302, 8.342], [-6.154, -1.384, 10.258], [-7.121, 3.996, 10.463], [-8.723, -0.075, 10.481], [-3.408, 7.302, 10.439], [-1.286, 4.23, 10.453], [-4.841, 3.27, 10.556], [-7.404, -4.546, 10.24], [-4.485, 0.86, 10.599], [-4.863, -3.6, 11.12], [-0.599, -0.469, 10.746], [-2.192, 1.205, 11.155], [-3.26, 4.691, 11.839], [-7.217, 1.21, 11.856], [-4.65, 6.691, 12.238], [-1.484, 3.028, 12.386], [-8.446, 3.243, 12.184], [-5.397, -0.183, 12.482], [-5.976, 4.35, 12.851], [-3.146, -0.958, 12.892], [-7.96, -1.35, 12.916], [-2.203, 7.588, 12.878], [-3.994, 2.052, 13.035], [-6.853, -4.403, 12.926], [-5.071, -2.596, 13.676], [-1.119, 0.572, 13.64], [-3.203, 4.758, 14.461], [-7.057, 1.429, 14.449], [-5.654, 5.542, 15.317], [-4.185, 7.794, 15.194], [-6.625, -1.091, 15.258], [-1.812, 8.863, 15.309], [-2.741, 2.196, 15.317], [-4.182, 0.023, 15.275], [-7.988, 4.425, 15.244], [-8.014, -3.345, 15.201], [-1.356, 6.362, 15.971], [-5.188, 3.042, 15.994], [-5.094, -2.698, 16.776], [-1.214, 0.613, 16.788], [-6.609, 4.765, 17.58], [-2.774, 8.079, 17.573], [-7.521, -1.926, 17.571], [-3.682, 1.396, 17.605], [-6.132, 0.321, 17.57], [-2.254, 3.645, 17.566], [-4.191, 5.832, 17.55], [-8.013, 2.496, 17.569], [-3.221, -1.062, 18.371], [-7.04, -4.383, 18.384], [-5.151, 3.07, 19.098], [-1.252, 6.455, 19.114], [-4.641, 0.627, 19.952], [-0.782, 3.981, 19.886], [-7.492, 3.98, 19.883], [-3.679, 7.25, 19.872], [-6.078, 6.196, 19.893], [-2.2, 9.508, 19.889], [-2.198, 1.711, 19.917], [-6.058, -1.538, 19.973], [-3.26, 4.713, 20.676], [-7.09, 1.41, 20.815]]}}], "notes_on_the_results": {"notes": ["in all of its cells the two crystals have mixed, so the interface isn't abrupt: the barrier there is that of the mixed layer found, and not of the contact's own crystal and face, and the interface energy includes the heat of that reaction, as far as this thin cell and short search let it go", "the search could add or remove atoms at the chemical potentials given, as if from a reservoir, and the interface energy includes what that gained; had the two crystals been their only source, with pure elements left over, the same cells would give −0.15 J/m², or less if those elements reacted in turn"]}, "run_times": ["structure search with the learned potential PET-MAD, 7 runs (112 to 208 atoms): 600 to 1,192 s each on 16 vCPUs (AMD EPYC).", "r²SCAN relaxation in our DFT code, 4 runs (112 to 208 atoms): 195 to 733 s each on 16 vCPUs (AMD EPYC).", "r²SCAN single point in our DFT code (195 atoms): 1,657 s on 60 vCPUs (Intel Xeon).", "r²SCAN single point in our DFT code, 3 runs (112 to 208 atoms): 375 to 521 s each on 16 vCPUs (AMD EPYC, Intel Xeon)."]}